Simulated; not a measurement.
{"formula": "Ti3CrAl2", "space_group": "Cmmm", "property": "optical response and colour of a metal", "method": {"name": "r²SCAN", "program": "dft", "known_error": "In our tests on 21 metals, its reflectance near 633 nm missed the measured one by 4 percentage points in the median, but by 19 to 28 in copper, TiN and AuAl₂, and in an earlier test by 38 in VN."}, "notes": ["The spectrum is that of independent particles, without local fields or spin–orbit coupling. The free electrons' damping isn't calculated, but taken as 0.1 eV. The transitions between bands are smeared by 0.1 eV, and their lifetimes, which would smooth peaks and dips, are left out.", "A reflectance is a flat surface's at normal incidence, and the colour is that of its mirror reflection in daylight. They and ε are means over polarisations. The film is free-standing and has that mean ε, and the sunlight is AM1.5G. The sphere is far smaller than the wavelength, and a value for a range is a mean over photon energy.", "The lowest plasmon is taken as the first energy at which ε₁ rises through zero with an ε₂ under 2, or under 5 if that zero is sharp. The strongest peak of energy loss can lie far higher. Over 8 eV ε₁ often grazes zero, so the plasmon can be many eV wide, and another zero could have counted. Its energy hasn't been tested against measurement.", "The remaining notes are on the crystal's structure and ground state.", "r²SCAN puts the magnetic metals Cr, Fe and Co too low in energy beside many of their compounds, so one that has been made can seem unstable, most of all where that element is among its competing phases."], "values": {"unscreened_plasma_energy_of_free_electrons_eV": 1.6, "polarisation_of_plasmon_and_onset": "none, as they are those of the mean ε", "lowest_plasmon_eV": 16.88, "interband_onset_eV": null, "reflectance_percent": {"450 nm": 56, "550 nm": 59, "633 nm": 58, "650 nm": 59}, "permittivity_at_633_nm": {"ε1": 6.7, "ε2": 32}, "interband_ε2": {"0.5 eV": 39, "0.75 eV": 36, "1 eV": 33, "1.25 eV": 30, "1.5 eV": 33, "2 eV": 32, "3 eV": 20, "5 eV": 6.5}, "colour_CIELAB": {"L*": 81, "a*": -1, "b*": 2, "C*": 2}, "sunlight_absorbed_by_an_opaque_piece_percent": 42, "daylight_through_a_10_nm_film_percent": 14, "width_of_hyperbolic_range_eV": 0.0, "absorption_of_a_small_sphere_in_water_um2_per_um3": {"400 to 700 nm": 10, "700 to 1350 nm": 3.0}, "mean_interband_ε2_from_800_to_2500_nm": 33}, "structure": {"cell": {"a": 4.425, "b": 13.249, "c": 6.229}, "sites": [["Ti", "4k", 0, 0, 0.2414], ["Ti", "8n", 0, 0.3268, 0.2308], ["Cr", "4i", 0, 0.1615, 0], ["Al", "2b", 0.5, 0, 0], ["Al", "2c", 0.5, 0, 0.5], ["Al", "4j", 0, 0.1634, 0.5]], "relaxed_in": "r²SCAN", "starting_structure": "a calculated one from the Alexandria database"}, "ground_state": {"method": "r²SCAN", "program": "dft", "energy_above_hull_meV_per_atom": 45, "magnetic_order": "none"}, "notes_on_the_results": {"notes": ["The mean ε₁ first rises through zero at 0.12 eV, but with an ε₂ of 156 that is too damped to count as a plasmon. The lowest zero that is sharp, or has little loss, is the plasmon at 16.88 eV.", "Up to 8 eV, the mean ε₂ of the transitions between bands has local peaks of 36 at 1.7 eV and 8.2 at 6.9 eV. It is already over 1 at 0.3 eV, the lowest energy that is looked at, so no onset is given. A clear window, in which it stays under 1 just above the plasmon, is looked for only where the plasmon lies under 5 eV.", "At 633 nm, depending on the polarisation, it reflects 60% along a, 58% along b and 58% along c, a contrast of 2 points.", "The absorption of a small sphere of it in water has no strong, clear peak between 0.5 and 5 eV, but rises to 83 μm² per μm³ by 5 eV. The sphere's plasmon needs ε₁ near −3.5 and a small ε₂.", "From 5.71 eV to 6.70 eV, ε₁ is negative for one polarisation and positive for another, and that is the widest of several such stretches. But to count as hyperbolic it has to be larger in size than ε₂ in both, and no such range is 0.05 eV wide. Within that stretch it comes nearest at 6.40 eV, where ε is 1.0 + 7.3i along a, 0.09 + 6.7i along b and −0.88 + 6.5i along c."]}, "run_times": {"this_property": ["r²SCAN single point with independent-particle optics (12 atoms, 320 k-points, 96 empty bands, k·p interpolation between the k-points): 49 min on 4 vCPUs (AMD EPYC)."]}}